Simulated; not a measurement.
{"property": "formation energy and charge levels of a defect in a 2D semiconductor or insulator", "host": "monolayer MoS₂ (2H)", "formula": "MoS2", "defect": "an interstitial of Ag inside the layer", "symbol": "Ag_i", "series": ["Interstitials in monolayer MoS₂, with what is put in changing", "Monolayers with Ag as an interstitial, with the host changing"], "method": "Plane-wave PAW DFT, on a free-standing monolayer that repeats only in its plane, with no symmetry and no vibrations. r²SCAN+rVV10 made 9 rough relaxations in a cell of 48 sites at one k-point, from different sites, and from the lowest neutral shapes among 120 relaxations in a learned potential. The search had no starts from the learned potential PET-MAD. In 3,051 other cases its starts gave a neutral form over 0.1 eV (4% of a typical gap) below the other first starts' in 1.0%, and such a form of another defect in 2.4%. That test covered only neutral states.", "no_result": "No interstitial was found, since from every start the neutral atom came out of the layer or displaced another. In the lowest of their ends: One Ag lies 2.02 Å beyond the sheet's outer plane of atoms, in a hollow, with 3 S at 2.71 Å.", "run_times": ["r²SCAN+rVV10 single point (48 atoms): 16 s on 4 vCPUs (AMD EPYC).", "r²SCAN+rVV10 rough relaxations of the search, up to eight in turn, in the DFT code, 2 runs (49 atoms): 158 to 1,692 s each on 4 vCPUs (AMD EPYC 9755).", "relaxations with a learned potential, and not DFT (49 atoms): 5 s on one shared H100."]}